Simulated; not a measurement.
{"formula": "CsAuCl3", "space_group": "I4/mmm", "property": "dielectric response", "method": {"name": "r²SCAN perturbation theory for the field, and r²SCAN+rVV10 finite displacements for the vibrations, at 0 K", "program": "dft", "known_error": "In our tests against measurements, in r²SCAN, electronic permittivities over 5, in transition metals' compounds, were typically 16% too high (12 crystals), and static ones under 20 in those compounds were 13% off (10, mostly measured at room temperature)."}, "notes": ["In our tests on crystals that have gaps under 1.5 eV and no Pb or Bi, the electronic permittivity was up to 40% off.", "The indices and the reflectance, at normal incidence, hold well below the gap and above the vibrations, and the polarisability is by Clausius and Mossotti's relation. A single permittivity is a mean over directions, and the single index and the reflectance follow from the mean electronic permittivity. The principal indices are listed lowest first, and the birefringence is their spread.", "Tensors have x along a and y in the plane of a and b, and a Born tensor is that of the atom at its site's listed position, with a row for each direction of the field. An element's sites are numbered in the structure's order.", "The listed frequencies are harmonic, at Γ and transverse, with each degenerate set given once. Stability away from Γ wasn't calculated.", "The values leave out spin–orbit coupling."], "caution": "Some of these results are doubtful; see the notes after them.", "structure": {"cell": {"a": 7.342, "c": 10.799}, "sites": [["Cs", "4d", 0, 0.5, 0.25], ["Au", "2a", 0, 0, 0], ["Au", "2b", 0, 0, 0.5], ["Cl", "4e", 0, 0, 0.2143], ["Cl", "8h", 0.2744, 0.2744, 0]], "relaxed_in": "r²SCAN+rVV10", "starting_structure": "a measured one from the Crystallography Open Database"}, "values": {"static_permittivity": 13.6, "electronic_permittivity": 9.74, "ionic_permittivity": 3.85, "refractive_index": 3.12, "principal_refractive_indices": [1.881, 3.583, 3.583], "birefringence": 1.702, "reflectance_below_the_gap": 0.265, "electronic_polarisability_Å3_per_formula_unit": 25.9, "static_permittivity_tensor": [[17.2, 0, 0], [0, 17.2, 0], [0, 0, 6.42]], "electronic_permittivity_tensor": [[12.8, 0, 0], [0, 12.8, 0], [0, 0, 3.54]], "born_charges_e": [{"site": "Cs", "mean": 1.37, "tensor": [[1.38, 0, 0], [0, 1.38, 0], [0, 0, 1.35]]}, {"site": "Au1", "mean": -0.62, "tensor": [[-1.85, 0, 0], [0, -1.85, 0], [0, 0, 1.83]]}, {"site": "Au2", "mean": 2.41, "tensor": [[3.2, 0, 0], [0, 3.2, 0], [0, 0, 0.84]]}, {"site": "Cl1", "mean": -1.17, "tensor": [[-0.99, 0, 0], [0, -0.99, 0], [0, 0, -1.52]]}, {"site": "Cl2", "mean": -0.55, "tensor": [[-0.53, -0.49, 0], [-0.49, -0.53, 0], [0, 0, -0.58]]}], "infrared_active_frequencies_cm-1": [47, 49, 69, 77, 120, 136, 159, 327, 330], "permittivity_that_each_adds": [0.74, 1.58, 0.83, 0.0, 0.34, 0.15, 0.04, 0.1, 0.07], "other_optical_frequencies_cm-1": [44, 45, 58, 60, 103, 112, 156, 235, 265, 314], "highest_polar_longitudinal_frequency_cm-1": 340}, "ground_state": {"method": "r²SCAN+rVV10", "program": "dft", "energy_above_hull_meV_per_atom": 0, "magnetic_order": "none"}, "notes_on_the_results": {"notes": ["The least direct gap is only 0.60 eV in r²SCAN+rVV10, whose gaps are usually too narrow, so the electronic permittivity and the figures that grow with it may be too large. In our tests r²SCAN's ε∞ was 7% above measurement in GaAs, but 29% in Cu₂O, whose band edge has d states.", "Of the 3.85 that the ions add to the mean permittivity, 1.58 comes from the vibration at 49 cm⁻¹ (kinetic energy 67% Cs and 28% Au), 0.83 from that at 69 cm⁻¹ (75% Au and 25% Cl) and 0.74 from that at 47 cm⁻¹ (67% Cs and 26% Au). The polar vibrations' mean frequency, weighted by what each adds and taken over inverse squares, is 56 cm⁻¹.", "The lowest optical vibration's kinetic energy is 93% Cs, and the highest one's 78% Cl and 22% Au.", "The structure's symmetry forbids piezoelectricity.", "The remaining notes are on the crystal's structure and ground state.", "In our tests on compounds of Rh, Ir, Pd, Pt or Au with oxygen or a halogen, so narrow a gap in r²SCAN+rVV10 was typically 45 to 65% narrower than HSE06's, which may itself be too wide."]}, "run_times": {"this_property": ["r²SCAN+rVV10 finite-difference Γ-point phonons with their ground state (10 atoms, 5×5×5 k-mesh): 52 s on 16 vCPUs (AMD EPYC).", "r²SCAN DFPT permittivity and Born charges with their ground state (10 atoms, 5×5×5 k-mesh, 14×14×14 k-mesh for the density and further k-points of its own for the field's response): 47 s on 16 vCPUs (AMD EPYC).", "Together these used 26 vCPU-minutes."]}}